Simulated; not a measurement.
{"formula": "SrPtAuIn2", "space_group": "P4/nmm", "property": "plasma frequency and Fermi velocity", "method": {"name": "r²SCAN", "program": "The DFT code and BoltzTraP2 26.3.1", "known_error": "In our tests on 28 metals, its plasma frequencies missed the measured ones by 13% in the median and were mostly too high, most of all in the magnets Fe and FeSn, at 1.7 and 2.6 times the measured."}, "notes": ["BoltzTraP2 interpolated the bands from 550 irreducible k-points. The sums over the Fermi surface are at 300 K, without spin–orbit coupling. The plasma frequency is Drude's, unscreened. All electrons are taken to have one mean free path λ, which isn't calculated. Correlations that make electrons heavier are left out."], "values": {"plasma_frequency_eV": 4.7, "rms_fermi_velocity_1e5_m_per_s": 6.58, "resistivity_times_mean_free_path_1e-16_ohm_m2": 15.6, "lowest_plasma_frequency_eV": 3.77, "highest_plasma_frequency_eV": 5.1, "resistivity_times_mean_free_path_along_best_axis_1e-16_ohm_m2": 13.0, "resistivity_times_mean_free_path_along_worst_axis_1e-16_ohm_m2": 25.7}, "structure": {"origin_choice": 2, "cell": {"a": 4.781, "c": 10.627}, "sites": [["Sr", "2c", 0.25, 0.25, 0.2446], ["Pt", "2c", 0.25, 0.25, 0.6227], ["Au", "2a", 0.75, 0.25, 0], ["In", "2b", 0.75, 0.25, 0.5], ["In", "2c", 0.25, 0.25, 0.8691]], "relaxed_in": "r²SCAN", "starting_structure": "a calculated one from the Open Quantum Materials Database"}, "ground_state": {"method": "r²SCAN", "program": "dft", "energy_above_hull_meV_per_atom": 21, "magnetic_order": "none"}, "notes_on_the_results": {"notes": ["The plasma frequency is 5.10 eV in the ab plane and 3.77 along c, with a root mean square of 4.70. On their own k-mesh, these sums have 0.47 states per eV and atom at the Fermi level.", "The resistivity times λ is 13.0 × 10⁻¹⁶ Ω m² in the ab plane and 25.7 along c, with a harmonic mean of 15.6."]}, "run_times": {"this_property": ["r²SCAN single point with band energies (10 atoms, 192 k-points, bands at 40 k-points): 22 s on 4 vCPUs (AMD EPYC).", "r²SCAN single point with band energies, 6 runs (10 atoms, 192 k-points): from 10 s (bands at 228 k-points) to 20 s (bands at 550 k-points) on 16 vCPUs (AMD EPYC), summing to 98 s.", "BoltzTraP2, band interpolation and Boltzmann transport, 4 runs (10 atoms, 8 bands): from 5 s (105 irreducible k-points) to 8 s (550 irreducible k-points) on 4 vCPUs (Intel Xeon), summing to 26 s.", "Together these used 29 vCPU-minutes."]}}